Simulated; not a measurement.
{"formula": "CeYO2Te", "space_group": "I4mm", "property": "effective masses", "method": {"name": "r²SCAN without spin–orbit coupling or phonons, as the bare bands' conductivity masses, averaged over each edge's carriers at 300 K", "program": "The DFT code and BoltzTraP2 26.3.1", "known_error": "We have no test on magnets or on bands as narrow as its holes', whose masses depend strongly on the functional, and whose real carriers often hop as small polarons."}, "notes": ["A carrier's mass is the harmonic mean over directions.", "The distance to the next band is the least at one k-point, among the states within 0.1 eV of the edge.", "The masses are averaged over magnetic domains.", "A density-of-states mass is that of one band with both spins which would hold as many carriers.", "Spin–orbit coupling on its heavy atoms can change the masses markedly.", "The moments are held in their order, which a real crystal may have lost at 300 K. Another order, even of nearly the same energy, can halve or double a heavy mass.", "Coordinates of k are in the reciprocal axes of the conventional cell.", "The remaining notes are on the crystal's structure and ground state.", "r²SCAN leaves the 4f electron of trivalent Ce at the Fermi level, which can make an insulator a metal. A partly filled 4f shell has several states in r²SCAN, and a calculation can end in one that is up to 0.1 eV per atom above the lowest.", "Beside the open 4f shell of trivalent Ce, Eu or Yb, the gap in r²SCAN usually opens at the 4f levels, and was 4 to 8 times too narrow in our tests on five oxides.", "r²SCAN can choose the wrong magnetic order, or give one to a crystal that really has none."], "caution": "Some of these results are doubtful; see the notes after them.", "structure": {"cell": {"a": 3.999, "c": 12.736}, "sites": [["Ce", "2a", 0, 0, 0], ["Y", "2a", 0, 0, 0.3217], ["O", "4b", 0, 0.5, 0.4039], ["Te", "2a", 0, 0, 0.6622]], "relaxed_in": "r²SCAN", "starting_structure": "a calculated one from the Alexandria database"}, "values": {"electron_mass_mₑ": 2.1, "electron_masses_by_direction_mₑ": {"in the ab plane": 1.5, "along c": 9.6}, "electron_density_of_states_mass_mₑ": 1.4, "effective_density_of_conduction_states_at_300_K_per_cm3": 4e+19, "conduction_bottom_at": "zone-boundary point k = (0, 0, 1)", "distance_to_the_next_conduction_band_of_its_spin_eV": 0.25, "distance_to_the_conduction_bottom_of_the_other_spin_eV": 0.29, "hole_mass_mₑ": 18, "hole_masses_by_direction_mₑ": {"in the ab plane": 17, "along c": 20}, "hole_density_of_states_mass_mₑ": 11, "effective_density_of_valence_states_at_300_K_per_cm3": 9.7e+20, "valence_top_at": "near k = (0.14, 0, 0.5)", "distance_to_the_next_valence_band_of_its_spin_eV": 1.18, "distance_to_the_valence_top_of_the_other_spin_eV": 1.24}, "ground_state": {"method": "r²SCAN", "program": "dft", "energy_above_hull_meV_per_atom": 13, "magnetic_order": "ferromagnetic", "kind_of_order_is_decided_in_this_method": false}, "notes_on_the_results": {"notes": ["HSE06 puts the conduction bottom at zone-boundary point k = (0.5, 0.5, 0), so the electrons' masses may differ from these.", "HSE06 puts the valence top at zone-boundary point k = (0.5, 0, 0.5), so the holes' masses may differ from these.", "The gap of these bands, 0.55 eV, is well under HSE06's, 2.21, so their edges may be other states than the real ones, or have other shapes.", "The conduction band may be cerium's 4f, which r²SCAN misplaces.", "The remaining notes are on the crystal's structure and ground state.", "The magnetic order is undecided, since an order that lay near or below parallel spins in rougher runs has no final run on this structure.", "A distortion to a lower symmetry strains the crystal by up to 0.2% and shifts atoms by up to 0.03 Å, which is averaged out in the structure that is given."]}, "run_times": {"this_property": ["r²SCAN single point with band energies, 5 runs (5 atoms, 392 k-points, spin-polarised): from 42 s (bands at 295 k-points) to 73 s (bands at 320 k-points) on 16 vCPUs, summing to 4.9 min.", "BoltzTraP2, band interpolation and Boltzmann transport (5 atoms, 5 bands, 655 irreducible k-points): 10 s on 4 vCPUs (AMD EPYC).", "Together these used 80 vCPU-minutes."]}}